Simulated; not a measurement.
{"formula": "Co3(PO4)2·8H2O", "space_group": "C2/m", "property": "magnetic ground state among collinear orders", "method": {"name": "r²SCAN+U+rVV10 (U = 2.3 eV on Co)", "program": "dft", "known_error": "On oxides and halides with a U in our tests, it told rightly whether a magnet has a net moment or is an antiferromagnet in 158 of 184, missed measured ordered moments by 0.3 μB on average, and gave an order to 10 of 11 that really have none. Its competing phases and elements may have used one too. Put on one zero, their energies agreed within 0.13 meV per atom in nine of ten, but about one magnetic run in fifty ended in another state."}, "notes": ["The moments are spins alone, and a site's is that within a sphere whose radius is about 0.4 of its atom's shortest bond.", "A label such as Co1 counts that element's sites, in the structure's order.", "In our tests on oxides, the gap in r²SCAN with a U missed measured ones by 0.5 eV on average, and was about as often too wide as too narrow."], "caution": "Some of these results are doubtful; see the notes after them.", "structure": {"cell": {"a": 9.972, "b": 12.962, "c": 4.669, "beta": 104.98}, "sites": [["Co", "2a", 0, 0, 0], ["Co", "4g", 0, 0.3875, 0], ["H", "8j", 0.0343, 0.2145, 0.2795], ["H", "8j", 0.1278, 0.0825, 0.6379], ["H", "8j", 0.1269, 0.2992, 0.4846], ["H", "8j", 0.1905, 0.1299, 0.9549], ["P", "4i", 0.3138, 0, 0.3839], ["O", "4i", 0.156, 0, 0.3765], ["O", "4i", 0.3927, 0, 0.7141], ["O", "8j", 0.1017, 0.1169, 0.8054], ["O", "8j", 0.1009, 0.2702, 0.2833], ["O", "8j", 0.156, 0.4002, 0.7681]], "relaxed_in": "r²SCAN+U+rVV10 (U = 2.3 eV on Co)", "starting_structure": "a calculated one from the Materials Project"}, "values": {"magnetic_order": "ferrimagnetic", "kind_of_order_is_decided_in_this_method": false, "net_moment_μB_per_formula_unit": 3.0, "magnetisation_T": 0.12, "site_moments_μB": {"Co1": -2.6, "Co2": 2.64, "O2": 0.05}, "list_of_orders": [{"order": "spins opposed in none of the Co2–Co2 pairs at 2.92 Å, all of the Co1–Co1 pairs at 4.67 Å, none of the Co1–Co2 pairs at 5.02 Å and none at 5.19 Å", "energy_meV_per_magnetic_atom": -2.6}, {"order": "spins opposed in none of the Co2–Co2 pairs at 2.92 Å, all of the Co1–Co1 pairs at 4.67 Å, all of the Co1–Co2 pairs at 5.02 Å and none at 5.19 Å", "energy_meV_per_magnetic_atom": -2.4}, {"order": "the ground state's order (spins opposed in none of the Co2–Co2 pairs at 2.92 Å, none of the Co1–Co1 pairs at 4.67 Å, all of the Co1–Co2 pairs at 5.02 Å and all at 5.19 Å)", "energy_meV_per_magnetic_atom": -1.9}, {"order": "parallel spins", "energy_meV_per_magnetic_atom": 0}, {"order": "spins opposed in all of the Co2–Co2 pairs at 2.92 Å, none of the Co1–Co1 pairs at 4.67 Å, all of the Co1–Co2 pairs at 5.02 Å and half at 5.19 Å", "energy_meV_per_magnetic_atom": 0.1}]}, "ground_state": {"method": "r²SCAN+U+rVV10", "program": "dft", "energy_above_hull_meV_per_atom": 0}, "notes_on_the_results": {"notes": ["By their coarse meshes of k-points, the list's energies can be several meV off.", "The magnetic order is undecided, since the lowest states are too close to rank with confidence. One of them has opposed spins and no net moment, and the values are for another. Spins are parallel out to 4.67 Å, and opposed in all of the Co1–Co2 pairs at 5.02 Å and in all at 5.19 Å.", "No state is clearly lower than this one, of those found from 14 collinear starts. The list's distances and energies, per Co, are from rougher runs with fewer k-points, on the structure relaxed from parallel spins. With the full k-points, and relaxed only where that promised a gain, this state lies 1.9 meV per Co below parallel spins. Relaxing this order promised next to no gain, so its structure is the one to which the parallel start relaxed. The gap depends on the order: in r²SCAN+U+rVV10 and on the same k-points, another state, with opposed spins and no net moment, has a gap that is 0.11 eV wider. The list leaves out further states, from −1.8 up.", "The electrons with a U may settle in several states, and this is the lowest that a search found in this cell."]}}